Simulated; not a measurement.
{"formula": "LaMg4Co", "space_group": "Pmma", "property": "surface energy and work function", "of": {"face": "(1 0 1)", "termination": "half a plane of Mg, with La at 1.04 Å beneath it as cut"}, "method": {"name": "r²SCAN on a slab", "program": "dft", "known_error": "In our r²SCAN tests, work functions were 0.2 eV too low on average and up to 0.7 (37 faces of 16 crystals), and five elements' mean surface energies within 21% of measurement; compounds' are untested."}, "notes": ["The slab has no spin, so any moment that Co would take up at the face is left out.", "The surface stress is rough: in our test on one face of a metal, it went from 0.8 to 1.9 N/m with the mesh and the thickness.", "The cut leaves half of one plane on each side, and a face that ends in a whole plane can have very different values.", "The cut breaks 15.9 La–Mg (3.60 to 3.69 Å), 13.9 Mg–Mg (3.10 to 3.16 Å) and 2.0 Mg–Co (2.70 Å) bonds per nm², for the two new faces together.", "The slab is bare and stoichiometric. A learned potential (PET-OMat) chose its cut and starting positions, from which r²SCAN relaxed it. A reconstruction may have been missed, and no other thickness was tried.", "The remaining notes are on the crystal's structure and ground state.", "r²SCAN puts the magnetic metals Cr, Fe and Co too low in energy beside many of their compounds, so one that has been made can seem unstable, most of all where that element is among its competing phases."], "structure": {"cell": {"a": 8.185, "b": 4.617, "c": 7.195}, "sites": [["La", "2e", 0.25, 0, 0.4427], ["Mg", "2a", 0, 0, 0], ["Mg", "2f", 0.25, 0.5, 0.0421], ["Mg", "4j", 0.0601, 0.5, 0.7086], ["Co", "2e", 0.25, 0, 0.7543]], "relaxed_in": "r²SCAN", "starting_structure": "a calculated one from the Alexandria database", "slab": {"atoms": 48, "thickness_A": 10.8, "surface_cell": {"a": 9.23, "b": 10.9, "gamma": 90.0}}}, "values": {"surface_energy_J_per_m2": 0.82, "work_function_eV": 3.13, "tensile_surface_stress_averaged_over_directions_N_per_m": 0.4, "outer_atoms_move_out_from_slab_middle_A": {"Mg": -0.35}}, "ground_state": {"method": "r²SCAN", "program": "dft", "energy_above_hull_meV_per_atom": 100, "magnetic_order": "none"}, "notes_on_the_results": {"notes": ["Another cut of this face gives 0.87 J/m², as the mean of its two sides."]}, "run_times": {"this_property": ["The learned potential PET-OMat, first guess at the structure, which DFT may not use (12 atoms): 8 s on 4 vCPUs (AMD EPYC).", "The learned potential PET-OMat, screening and relaxations of candidate slabs, 3 runs (at most 112 atoms): from 47 s (1 face) to 6.5 min (12 faces) on 16 vCPUs, summing to 8.4 min.", "r²SCAN relaxation in a fixed cell, 4 runs (cell with vacuum): from 41 s (24 atoms, 40 k-points, 4 steps) to 2.4 min (48 atoms, 24 k-points, 7 steps) on 16 vCPUs, summing to 5.1 min.", "r²SCAN single point, 8 runs: from 12 s (12 atoms, 840 k-points) to 2.0 min (48 atoms, 48 k-points, cell with vacuum) on 16 vCPUs, summing to 6.1 min.", "Together these used 5.2 vCPU-hours.", "These runs were for 4 cuts of its faces together."]}}